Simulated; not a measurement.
{"formula": "Mn2VCl6", "space_group": "C2/m", "property": "refractive index and optical absorption", "method": {"name": "r²SCAN+U+rVV10 by independent particles, moved to HSE06's gap, without excitons, local fields, phonons or spin–orbit coupling", "program": "dft", "known_error": "We have no test on magnets, and in our tests on 54 other crystals with direct gaps over 1.2 eV, it missed the refractive index measured below the gap by 3% on average."}, "notes": ["In a magnet one shift for all transitions is crude, and those within an ion's own shell, which colour many such crystals, are missing. Local fields would lower the index and the absorption most for light polarised perpendicular to its layers. In our tests on four layered semiconductors, that index less the one within the layers was 0.2 to 0.6 too high, so a large birefringence may be half the real one, and a small one many times too small or of the wrong sign.", "The onsets share the error of HSE06's gap. In our tests on 44 magnetic insulators of 3d metals, HSE06 missed the measured gap, mostly an edge of absorption, by 0.7 eV on average, and was usually too wide.", "The remaining notes are on the crystal's structure and ground state.", "In our tests on five chlorides and bromides, the gap in r²SCAN with a U was up to 1.5 eV too narrow.", "r²SCAN+U+rVV10 can choose the wrong magnetic order, or give one to a crystal that really has none."], "caution": "The crystal's structure or ground state is in some doubt; see the notes after the results.", "structure": {"cell": {"a": 15.672, "b": 3.668, "c": 7.181, "beta": 101.99}, "sites": [["Mn", "4i", 0.3345, 0, 0.67], ["V", "2a", 0, 0, 0], ["Cl", "4i", 0.1628, 0, 0.0848], ["Cl", "4i", 0.1684, 0, 0.5759], ["Cl", "4i", 0.4997, 0, 0.7624]], "relaxed_in": "r²SCAN+U+rVV10 (U = 1.7 eV on Mn and 1 eV on V)", "starting_structure": "a calculated one from the Alexandria database"}, "values": {"refractive_index_at_long_wavelengths": 1.84, "electronic_permittivity": 3.39, "refractive_index_at_589_nm": 1.88, "refractive_index_at_589_nm_by_polarisation": {"at 35° from c": 1.83, "along b": 1.89, "at 47° from a": 1.9}, "birefringence_at_long_wavelengths": 0.064, "birefringence_at_589_nm": 0.074, "abbe_number": 36, "onset_of_direct_absorption_at_1_per_μm_eV": 4.02, "onset_above_band_gap_eV": 0.41, "onset_of_direct_absorption_at_10_per_μm_eV": 6.48, "direct_absorption_at_589_nm_per_μm": 0, "efficiency_of_an_ideal_solar_cell_0.5_μm_thick_by_direct_absorption_percent": 0.1}, "ground_state": {"method": "r²SCAN+U+rVV10", "program": "dft", "energy_above_hull_meV_per_atom": 0, "magnetic_order": "antiferromagnetic", "kind_of_order_is_decided_in_this_method": false}, "notes_on_the_results": {"notes": ["Every transition is moved up by 0.78 eV, which makes the least direct gap 3.62 eV, as in HSE06. That is also its band gap, to within 0.02 eV.", "The transition across r²SCAN+U+rVV10's least direct gap is forbidden or nearly so: its Kane energy 2|p|²/m is under 0.01 eV. The first transition at that point whose mean Kane energy is 1 eV or more lies 3.04 eV higher.", "Direct absorption that is under 1 per μm, but can still matter in a thick piece, begins at the least direct gap of 3.62 eV.", "Some polarisation reaches 1 per μm at 4.00 eV, and at 5.01 eV all of them do, a spread of 1.01 eV. The first polarisation lies at 48° from c and the last at 30° from a, 84° apart. In between, the strongest absorption falls back to 1.5 per μm, at 4.88 eV.", "Up to 11 eV, the mean ε₂, smoothed by 0.1 eV, has peaks of 0.48 at 4.2 eV and 4.9 at 8.2 eV.", "The remaining notes are on the crystal's structure and ground state.", "The magnetic order is undecided, since the lowest states are too close to rank with confidence.", "The gap depends on the order: in r²SCAN+U+rVV10 and on the same k-points, another state, with a net moment of 7.0 μB per formula unit, has a gap that is 0.09 eV narrower."]}, "run_times": {"this_property": ["HSE06 single point with band energies (18 atoms, 24 k-points, bands at 1 k-point, spin-polarised): 36 s on 16 vCPUs (Intel Xeon).", "r²SCAN+U+rVV10 single point with independent-particle optics (18 atoms, 96 k-points, 48-point k-mesh for the optics, 191 bands, k·p interpolation between the k-points, spin-polarised): 95 s on 16 vCPUs (Intel Xeon).", "r²SCAN+U+rVV10 single point with independent-particle optics (18 atoms, 96 k-points, 1 k-point for the optics, 65 empty bands, spin-polarised): 46 s on 16 vCPUs (Intel Xeon).", "Together these used 47 vCPU-minutes."]}}